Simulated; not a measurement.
{"formula": "Sr2ZrO4", "space_group": "I4/mmm", "property": "dielectric response", "method": {"name": "r²SCAN perturbation theory, at 0 K", "program": "dft"}, "notes": ["The indices and the reflectance, at normal incidence, hold well below the gap and above the vibrations, and the polarisability is by Clausius and Mossotti's relation. A single permittivity is a mean over directions, and the single index and the reflectance follow from the mean electronic permittivity. The principal indices are listed lowest first, and the birefringence is their spread.", "Tensors have x along a and y in the plane of a and b, and a Born tensor is that of the atom at its site's listed position, with a row for each direction of the field. An element's sites are numbered in the structure's order.", "The listed frequencies are harmonic, at Γ and transverse, with each degenerate set given once. Stability away from Γ wasn't calculated.", "The remaining notes are on the crystal's structure and ground state.", "The gap in r²SCAN is typically 20 to 30% too narrow, by our tests."], "caution": "Some of these results are doubtful; see the notes after them.", "structure": {"cell": {"a": 4.12, "c": 12.752}, "sites": [["Sr", "4e", 0, 0, 0.3528], ["Zr", "2a", 0, 0, 0], ["O", "4c", 0, 0.5, 0], ["O", "4e", 0, 0, 0.1653]], "relaxed_in": "r²SCAN", "starting_structure": "a calculated one from the Materials Project"}, "values": {"static_permittivity": null, "electronic_permittivity": 3.88, "ionic_permittivity": null, "refractive_index": 1.97, "principal_refractive_indices": [1.961, 1.961, 1.986], "birefringence": 0.026, "reflectance_below_the_gap": 0.107, "electronic_polarisability_Å3_per_formula_unit": 12.7, "static_permittivity_tensor": null, "electronic_permittivity_tensor": [[3.85, 0, 0], [0, 3.85, 0], [0, 0, 3.95]], "born_charges_e": [{"site": "Sr", "mean": 2.45, "tensor": [[2.3, 0, 0], [0, 2.3, 0], [0, 0, 2.75]]}, {"site": "Zr", "mean": 5.58, "tensor": [[5.8, 0, 0], [0, 5.8, 0], [0, 0, 5.15]]}, {"site": "O1", "mean": -2.74, "tensor": [[-1.88, 0, 0], [0, -4.68, 0], [0, 0, -1.66]]}, {"site": "O2", "mean": -2.5, "tensor": [[-1.92, 0, 0], [0, -1.92, 0], [0, 0, -3.66]]}], "infrared_active_frequencies_cm-1": [24, 149, 176, 214, 309, 477, 593], "permittivity_that_each_adds": null, "other_optical_frequencies_cm-1": [68, 203, 217, 225, 592], "highest_polar_longitudinal_frequency_cm-1": 738}, "ground_state": {"method": "r²SCAN", "program": "dft", "energy_above_hull_meV_per_atom": 34, "magnetic_order": "none"}, "notes_on_the_results": {"notes": ["The static permittivity is too unsure to count as a result. A polar vibration, at 24 cm⁻¹, is too near zero to tell whether the crystal would distort, since for such a vibration a real frequency under 34 cm⁻¹ can't be told from an imaginary one. As calculated, the static permittivity would be 544 in the plane of a and b and 16.4 along c, with a mean of 368. The polar vibrations' mean frequency, weighted by what each adds and taken over inverse squares, is only roughly 24 cm⁻¹.", "The lowest optical vibration's kinetic energy is 68% O and 29% Sr, and the highest one's 96% O.", "The structure's symmetry forbids piezoelectricity.", "The remaining notes are on the crystal's structure and ground state.", "Another structure of this formula, one built by analogy in space group P4_2/ncm, lies 20 meV per atom below the crystal."], "on_the_method": {"known_error": "In our tests against measurements, in r²SCAN, electronic permittivities under 5, in transition metals' compounds, were typically 10% off (4 crystals)."}}, "run_times": {"this_property": ["r²SCAN DFPT Γ-point phonons, permittivity and Born charges with their ground state (7 atoms, 100 k-points, further k-points of its own for the field's response): 36 s on 4 vCPUs (AMD EPYC)."]}}